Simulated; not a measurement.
{"formula": "Sr3Fe2O5Cl2", "space_group": "I4/mmm", "property": "phonon spectrum", "method": {"name": "harmonic phonons by finite displacements in r²SCAN+U", "program": "The DFT code for the forces and phonopy 4.13 for the interpolation, with our own scripts for the force constants and sums", "known_error": "In our tests of r²SCAN on magnetic insulators, mostly with a U, the highest optical frequency at Γ, without any longitudinal shift, was typically 1% from the measured one and at worst 35% (17 crystals), and the entropy, which lacks the spins' part, up to 22% too low (4)."}, "notes": ["The force constants are from frozen waves at 8 distinct wavevectors, on a superlattice that is at least 11 Å across.", "Its magnetic state has less symmetry than its space group, as has any distortion that comes with it, which can split modes, and where it makes two kinds of one named point, the softer is listed.", "The LO–TO splitting is from Born charges and ε∞ found by perturbation theory with PBEsol+U, on the crystal as relaxed in PBEsol+U, with a U of 3.5 eV on Fe, so the longitudinal modes and the highest frequency are less sure than the rest.", "The optical frequencies at Γ are without the shift of the longitudinal modes.", "The sums over the modes are given whether or not the crystal survives to each temperature, and leave out anharmonicity, thermal expansion and the spins' part.", "An instability between the calculated wavevectors could be missed, as could a weak one to a uniform strain.", "The Debye temperature is that of a Debye spectrum with the same mean frequency, and can lie far from the usual one, which rests on the sound waves.", "The dispersion's lines are in the reciprocal axes of the conventional cell, and run from Γ up to the wave that doubles the primitive cell. A point with * is interpolated, which is least sure for the lowest branches, and can make a real mode imaginary. At ζ = 0 the longitudinal modes have their shift for that direction. The moments make some equivalent directions unlike. Each line is only one of those, and its indices don't say which.", "Wavevectors q are in the reciprocal axes of the conventional cell.", "The remaining notes are on the crystal's structure and ground state.", "In our tests on oxides, the gap in r²SCAN with a U missed measured ones by 0.5 eV on average, and was about as often too wide as too narrow.", "r²SCAN+U can choose the wrong magnetic order, or give one to a crystal that really has none."], "values": {"has_imaginary_modes": false, "highest_frequency_cm-1": 792, "optical_frequencies_at_gamma_cm-1": [72, 72, 79, 79, 103, 113, 146, 146, 162, 171, 171, 177, 177, 182, 193, 193, 207, 234, 243, 243, 246, 272, 290, 290, 291, 291, 380, 467, 519, 519, 523, 523, 769], "highest_longitudinal_frequency_at_gamma_cm-1": 787, "frequencies_at_zone_boundary_cm-1": {"q = (0, 0, 1)": [32, 32, 40, 56, 56, 84, 84, 94, 145, 156, 156, 156, 156, 168, 186, 186, 189, 189, 206, 213, 234, 243, 243, 246, 273, 290, 290, 291, 291, 446, 467, 519, 519, 523, 523, 792], "q = (1/2, 0, 1/2)": [61, 70, 81, 103, 113, 116, 129, 130, 137, 141, 155, 158, 159, 170, 173, 188, 193, 194, 211, 247, 255, 278, 281, 298, 307, 344, 346, 366, 368, 416, 441, 492, 498, 532, 594, 747], "q = (1/2, 1/2, 0)": [66, 82, 82, 106, 107, 127, 129, 129, 137, 140, 144, 150, 153, 164, 169, 175, 185, 196, 203, 209, 277, 277, 316, 316, 321, 323, 323, 365, 365, 366, 368, 464, 472, 593, 655, 745]}, "dispersion_cm-1": {"(ζ, 0, 0)": {"ζ = 0": [0, 0, 0, 72, 72, 79, 92, 103, 113, 146, 147, 162, 171, 171, 177, 182, 189, 193, 193, 207, 234, 243, 246, 246, 272, 290, 291, 291, 380, 405, 467, 519, 519, 523, 601, 769], "ζ = 1/2*": [61, 69, 81, 106, 110, 117, 129, 130, 137, 141, 155, 159, 159, 170, 175, 181, 194, 200, 209, 247, 255, 279, 281, 298, 307, 344, 346, 366, 369, 416, 441, 492, 497, 532, 594, 747], "ζ = 1": [32, 32, 40, 56, 56, 84, 84, 94, 145, 156, 156, 156, 156, 168, 186, 186, 189, 189, 206, 213, 234, 243, 243, 246, 273, 290, 290, 291, 291, 446, 467, 519, 519, 523, 523, 792]}, "(ζ, ζ, 0)": {"ζ = 0": [0, 0, 0, 72, 72, 79, 92, 103, 113, 146, 147, 162, 171, 171, 177, 182, 189, 193, 193, 207, 234, 243, 246, 246, 272, 290, 291, 291, 380, 405, 467, 519, 519, 523, 601, 769], "ζ = 1/4*": [63, 63, 83, 100, 102, 103, 108, 116, 128, 142, 153, 160, 169, 180, 186, 186, 187, 201, 218, 227, 259, 260, 262, 285, 291, 311, 327, 330, 401, 427, 442, 448, 448, 572, 643, 753], "ζ = 1/2": [66, 82, 82, 106, 107, 127, 129, 129, 137, 140, 144, 150, 153, 164, 169, 175, 185, 196, 203, 209, 277, 277, 316, 316, 321, 323, 323, 365, 365, 366, 368, 464, 472, 593, 655, 745]}, "(0, 0, ζ)": {"ζ = 0": [0, 0, 0, 72, 72, 79, 79, 113, 138, 146, 146, 162, 171, 171, 177, 177, 193, 193, 207, 216, 234, 243, 243, 246, 272, 290, 290, 291, 291, 437, 467, 519, 519, 523, 523, 787], "ζ = 1/2*": [20, 20, 26, 64, 64, 82, 82, 103, 142, 149, 149, 165, 165, 165, 182, 182, 192, 192, 206, 215, 234, 243, 243, 246, 273, 290, 290, 291, 291, 441, 467, 519, 519, 523, 523, 790], "ζ = 1": [32, 32, 40, 56, 56, 84, 84, 94, 145, 156, 156, 156, 156, 168, 186, 186, 189, 189, 206, 213, 234, 243, 243, 246, 273, 290, 290, 291, 291, 446, 467, 519, 519, 523, 523, 792]}}, "density_of_states": {"bin_width_cm-1": 40, "percent_of_modes": [0, 6, 13, 14, 17, 7, 8, 8, 5, 4, 4, 4, 2, 1, 2, 1, 1, 0, 2, 1]}, "mean_frequency_cm-1": 259, "mean_frequency_by_element_cm-1": {"Sr": 129, "Fe": 264, "O": 375, "Cl": 162}, "debye_temperature_of_the_mean_frequency_K": 497, "widest_gap_cm-1": 90, "branch_groups": [{"branches": 35, "range_cm-1": [0, 655], "kinetic_energy_percent": {"O": 40, "Sr": 26, "Cl": 17, "Fe": 17}}, {"branches": 1, "range_cm-1": [745, 792], "kinetic_energy_percent": {"O": 93}}], "zero_point_energy_meV_per_atom": 48.2, "vibrational_free_energy_meV_per_atom": {"50 K": 48, "100 K": 45, "200 K": 32, "298 K": 9, "600 K": -100, "1000 K": -303}, "vibrational_entropy_J_per_K_mol_atoms": {"50 K": 2.1, "100 K": 7.7, "200 K": 18.2, "298 K": 26.2, "600 K": 42.2, "1000 K": 54.6}, "isochoric_heat_capacity_J_per_K_mol_atoms": {"50 K": 4.8, "100 K": 11.6, "200 K": 18.5, "298 K": 21.4, "600 K": 23.9, "1000 K": 24.5}, "isochoric_specific_heat_at_298_K_J_per_g_K": 0.488, "mean_on_site_force_constant_N_per_m": {"Sr": 104, "Fe": 271, "O": 160, "Cl": 59}, "rms_displacement_along_one_axis_at_298_K_Å": {"Sr": 0.095, "Fe": 0.071, "O": 0.1, "Cl": 0.103}, "rms_displacement_along_one_axis_at_0_K_Å": {"Sr": 0.043, "Fe": 0.038, "O": 0.061, "Cl": 0.056}, "rms_displacement_by_axis_at_298_K_Å": {"Sr": {"c": 0.108, "perpendicular to c": 0.087}, "Fe": {"c": 0.073, "perpendicular to c": 0.069}, "O": {"c": 0.111, "perpendicular to c": 0.094}, "Cl": {"c": 0.11, "perpendicular to c": 0.1}}}, "structure": {"cell": {"a": 3.953, "c": 23.923}, "sites": [["Sr", "2a", 0, 0, 0], ["Sr", "4e", 0, 0, 0.1559], ["Fe", "4e", 0, 0, 0.4215], ["O", "2b", 0, 0, 0.5], ["O", "8g", 0, 0.5, 0.0894], ["Cl", "4e", 0, 0, 0.2959]], "relaxed_in": "r²SCAN+U (U = 2.5 eV on Fe)", "starting_structure": "a measured one from the Crystallography Open Database"}, "ground_state": {"method": "r²SCAN+U", "program": "dft", "energy_above_hull_meV_per_atom": 0, "magnetic_order": "antiferromagnetic"}, "notes_on_the_results": {"notes": ["The zone's boundary is listed only where a wave doubles the cell. The softest mode there has 55% of its kinetic energy on Sr, 24% on Fe and 15% on O, and moves the atoms mostly perpendicular to c. Sr moves furthest.", "The forces are those of its calculated antiferromagnetic order at 0 K."]}, "run_times": {"this_property": ["r²SCAN+U single point, 77 runs (spin-polarised): from 22 s (24 atoms, 72 k-points) to 3.6 min (48 atoms, 36 k-points) on 16 vCPUs, summing to 2.0 h.", "PBEsol+U single point (24 atoms, 32 k-points, spin-polarised): 19 s on 4 vCPUs (AMD EPYC).", "PBEsol+U single point (24 atoms, 100 k-points, spin-polarised): 16 s on 16 vCPUs (AMD EPYC).", "PBEsol+U relaxation (24 atoms, 32 k-points, spin-polarised, 7 steps): 18 s on 16 vCPUs (Intel Xeon).", "PBEsol+U single point with band energies, 2 runs (24 atoms, 100 k-points, spin-polarised): 22 s (bands at 51 k-points) and 33 s (bands at 45 k-points) on 16 vCPUs (AMD EPYC).", "PBEsol+U DFPT permittivity and Born charges with their ground state (24 atoms, 48 k-points, further k-points of its own for the field's response, spin-polarised): 67 s on 16 vCPUs (Intel Xeon).", "phonopy, phonon spectrum and thermal properties from given force constants (12 atoms): 6 s on 4 vCPUs (Intel Xeon).", "phonopy, phonon density of states from given force constants (12 atoms): 3 s on 4 vCPUs (Intel Xeon).", "phonopy, phonon dispersion from given force constants (12 atoms): 1 s on 4 vCPUs (Intel Xeon).", "Together these used 32 vCPU-hours."]}}